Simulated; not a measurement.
{"formula": "EuAl2Ge", "space_group": "Pnma", "property": "surface energy and work function", "of": {"face": "(1 0 0)", "terminations": ["Al, with Al at 0.39 Å beneath it as cut", "EuAl, with Ge at 0.18 Å beneath it as cut"]}, "method": {"name": "r²SCAN on a slab", "program": "dft", "known_error": "In our r²SCAN tests on four faces of Fe and Ni, work functions were 0.25 to 1.0 eV too low, and Fe's mean surface energy matched measurement; other magnets' are untested."}, "notes": ["The slab was started in the crystal's magnetic order, and no other was tried at the face.", "The surface stress is rough: in our test on one face of a metal, it went from 0.8 to 1.9 N/m with the mesh and the thickness.", "The moments are sizes, for each element's outermost atoms, however deep those lie. Each is within a sphere whose radius is about 0.4 of its atom's shortest bond, so a change in that bond at the face changes the value by that alone.", "The slab's two sides differ, so its energy and stress are their means, and any pair of numbers is in the order of the terminations.", "The slab is bare and stoichiometric. A learned potential (PET-OMat) chose its cut and starting positions, from which r²SCAN relaxed it, with its middle held. A reconstruction may have been missed, and no other thickness was tried.", "The remaining notes are on the crystal's structure and ground state.", "r²SCAN puts Eu's filled 4f levels too high, which narrows the gap of a compound of divalent Eu or closes it, and its volume can be 5% too small.", "r²SCAN can choose the wrong magnetic order in a metal."], "caution": "Some of these results are doubtful; see the notes after them.", "values": {"mean_surface_energy_J_per_m2": 1.1, "work_function_eV": [3.75, 3.3], "mean_tensile_surface_stress_averaged_over_directions_N_per_m": 1.0, "outer_atoms_move_out_from_slab_middle_A": [{"Al": 0.17}, {"Al": -0.35, "Eu": -0.13}], "moment_within_spheres_of_topmost_atoms_μB": [{"Eu": 6.89}, {"Eu": 6.87}], "their_moment_within_spheres_in_the_crystal_μB": [{"Eu": 6.82}, {"Eu": 6.82}]}, "structure": {"cell": {"a": 7.215, "b": 4.284, "c": 11.174}, "sites": [["Eu", "4c", 0.1458, 0.25, 0.1401], ["Al", "4c", 0.0273, 0.25, 0.6569], ["Al", "4c", 0.1496, 0.25, 0.4373], ["Ge", "4c", 0.1728, 0.25, 0.8593]], "relaxed_in": "r²SCAN", "starting_structure": "a calculated one from the Materials Project", "slab": {"atoms": 64, "thickness_A": 14.4, "surface_cell": {"a": 4.28, "b": 22.35, "gamma": 90.0}}}, "ground_state": {"method": "r²SCAN", "program": "dft", "energy_above_hull_meV_per_atom": 0, "magnetic_order": "antiferromagnetic", "kind_of_order_is_decided_in_this_method": false}, "notes_on_the_results": {"notes": ["Relaxing forms new Al–Al bonds of 2.63 Å in place of severed ones.", "It moves Al atoms by up to 2.0 Å, so the values are of a face that has rearranged, and may no longer end as it was cut.", "The cut breaks 12.5 Eu–Al (3.19 to 3.68 Å), 8.4 Eu–Ge (3.14 Å), 6.3 Al–Al (2.61 to 2.71 Å) and 4.2 Al–Ge (2.49 to 2.56 Å) bonds per nm², for the two new faces together.", "Another cut of this face gives 1.15 J/m².", "The remaining notes are on the crystal's structure and ground state.", "The magnetic order is undecided, since the lowest states are too close to rank with confidence."]}, "run_times": {"this_property": ["The learned potential PET-OMat, first guess at the structure, which DFT may not use (32 atoms): 10 s on 4 vCPUs (AMD EPYC).", "The learned potential PET-OMat, screening and relaxations of candidate slabs, 4 runs: from 64 s (at most 96 atoms, 1 face) to 4.8 min (at most 151 atoms, 4 faces) on 16 vCPUs (AMD EPYC), summing to 12 min.", "r²SCAN relaxation in a fixed cell, 5 runs (spin-polarised, cell with vacuum, 5 steps): from 1.8 min (32 atoms, 27 k-points) to 18 min (128 atoms, 9 k-points) on 16 vCPUs (Intel Xeon), summing to 44 min.", "r²SCAN single point, 8 runs (spin-polarised): from 2.0 min (32 atoms, 52 k-points, cell with vacuum) to 17 min (128 atoms, 16 k-points, cell with vacuum) on 16 vCPUs (Intel Xeon), summing to 51 min.", "Together these used 28 vCPU-hours.", "These runs were for 5 cuts of its faces together."]}}